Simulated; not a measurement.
{"formula": "Cu2GeS3", "space_group": "Cc", "property": "relaxed structure and ground state", "method": {"name": "RPBE", "program": "dft", "in_general": "The crystal is relaxed with density functional theory in a plane-wave PAW code, using RPBE, a GGA functional, with spin. DFT starts from a learned potential's guess (PET-MAD or PET-OMat) where that lies near the starting structure, and from the starting structure too where the guess goes far. A few collinear magnetic orders are tried wherever a moment survives, and the relaxation keeps the starting symmetry unless such an order lowers it. All this is at 0 K, for perfectly ordered crystals, without zero-point energy, spin–orbit coupling, a Hubbard U or long-range dispersion forces."}, "structure": {"cell": {"a": 6.572, "b": 11.461, "c": 6.615, "beta": 109.15}, "sites": [["Cu", "4a", 0, 0.084, 0], ["Cu", "4a", 0.0084, 0.2512, 0.4994], ["Ge", "4a", 0.022, 0.4125, 0.0182], ["S", "4a", 0.3822, 0.0829, 0.1322], ["S", "4a", 0.3848, 0.2475, 0.6275], ["S", "4a", 0.3867, 0.4152, 0.1258]], "relaxed_in": "RPBE", "starting_structure": "a calculated one from the Materials Project", "before_relaxation": {"space_group": "Cc", "cell": {"a": 6.418, "b": 11.203, "c": 6.44, "beta": 109.07}, "sites": [["Cu", "4a", 0, 0.085, 0], ["Cu", "4a", 0.0053, 0.2519, 0.5002], ["Ge", "4a", 0.0206, 0.4126, 0.0192], ["S", "4a", 0.3801, 0.0823, 0.1335], ["S", "4a", 0.3818, 0.2471, 0.6272], ["S", "4a", 0.3846, 0.4156, 0.1247]]}}, "values": {"volume_Å3_per_atom": 19.61, "density_g_per_cm3": 4.18, "formation_energy_eV_per_atom": -0.27, "band_gap_eV": 0.08, "least_direct_gap_eV": 0.12, "magnetic_order": "none"}, "notes_on_the_results": {"notes": ["Relaxed Cu₂GeS₃: space group Cc, 12 atoms in the primitive cell, 19.61 Å³ per atom, 4.18 g/cm³", "Neighbours: Cu1 has 4 S at 2.32 to 2.37 Å [CuS₄ tetrahedron]. Cu2 has 4 S at 2.32 to 2.36 Å [CuS₄ tetrahedron]. Ge has 4 S at 2.26 to 2.41 Å [GeS₄ tetrahedron, angles 105 to 114°]. S1 has 2 Cu at 2.36 and 2.37 Å and 2 Ge at 2.38 and 2.41 Å. S2 has 1 Ge at 2.26 Å and 3 Cu (1 at 2.32, 1 at 2.33 and 1 at 2.34 Å). S3 has 1 Ge at 2.27 Å and 3 Cu (1 at 2.32, 1 at 2.33 and 1 at 2.34 Å). The shortest Cu–Ge distance is 3.67 Å, Cu–Cu 3.74 Å and Ge–Ge 3.87 Å.", "Formation energy: −0.270 eV per atom, from fcc Cu (space group Fm-3m), Ge (space group Fd-3m) and orthorhombic S₈ (space group Fddd).", "Magnetism: no moments survive from a start with parallel spins.", "Band gap (RPBE): 0.08 eV, indirect, from a point near k = (0.07, 0.08, −0.01) to Γ. At their nearest, the two edges' k-points lie 0.08 Å⁻¹ apart. The least direct gap is 0.12 eV, at a point near k = (0.02, 0, 0). Here k is in the reciprocal axes of the conventional cell."]}, "run_times": {"this_calculation": ["RPBE single point, 5 runs (12 atoms): from 8 s (60 k-points, light settings) to 38 s (192 k-points) on 4 vCPUs (AMD EPYC), summing to 1.7 min.", "RPBE relaxation (12 atoms, 100 k-points, 6 steps): 8 s on 16 vCPUs (AMD EPYC).", "RPBE single point with band energies (12 atoms, 96 k-points, bands at 151 k-points): 11 s on 16 vCPUs (AMD EPYC).", "RPBE single point with band energies, 3 runs (12 atoms, 96 k-points): from 12 s (bands at 22 k-points) to 31 s (bands at 17 k-points) on 4 vCPUs (AMD EPYC), summing to 60 s.", "Together these used 16 vCPU-minutes."]}}